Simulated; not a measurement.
{"formula": "CdZn4S5", "space_group": "P3m1", "property": "point defect", "of": {"defect": "Al on Zn's site", "site": ["Zn", "1b", "1/3", "2/3", 0.6998]}, "method": {"name": "HSE06 supercell at one k-point, with the atoms held where r²SCAN left them after a search in PBEsol, and corrected for its size", "program": "VASP 6.6.1, with our DFT code for the band gap and the permittivities, and pydefect 0.10.1 for the correction"}, "notes": ["Only the nearest neighbours are listed, so longer bonds may be left out.", "The remaining notes are on the crystal's structure and ground state.", "The gap in r²SCAN is typically 20 to 30% too narrow, by our tests."], "caution": "Some of these results are doubtful; see the notes after them.", "structure": {"cell": {"a": 3.864, "c": 31.972}, "sites": [["Cd", "1a", 0, 0, 0], ["Cd", "1a", 0, 0, 0.2094], ["Zn", "1a", 0, 0, 0.4092], ["Zn", "1a", 0, 0, 0.6029], ["Zn", "1a", 0, 0, 0.7966], ["Zn", "1b", "1/3", "2/3", 0.1027], ["Zn", "1b", "1/3", "2/3", 0.3123], ["Zn", "1b", "1/3", "2/3", 0.506], ["Zn", "1b", "1/3", "2/3", 0.6998], ["Zn", "1b", "1/3", "2/3", 0.8932], ["S", "1a", 0, 0, 0.0791], ["S", "1a", 0, 0, 0.2885], ["S", "1a", 0, 0, 0.4822], ["S", "1a", 0, 0, 0.676], ["S", "1a", 0, 0, 0.8697], ["S", "1b", "1/3", "2/3", 0.1754], ["S", "1b", "1/3", "2/3", 0.3854], ["S", "1b", "1/3", "2/3", 0.5791], ["S", "1b", "1/3", "2/3", 0.7728], ["S", "1b", "1/3", "2/3", 0.9659]], "relaxed_in": "r²SCAN", "starting_structure": "a calculated one from the Materials Project"}, "values": {"host_band_gap_eV": 2.56, "stable_charges": [1, 0], "transition_levels": [{"charges": "+1/0", "above_valence_band_eV": 2.52, "below_conduction_band_eV": 0.05, "kind": "shallow donor"}]}, "ground_state": {"method": "r²SCAN", "program": "our DFT code", "energy_above_hull_meV_per_atom": 23, "magnetic_order": "none"}, "notes_on_the_results": {"notes": ["Charges from +1 to −1 were calculated, in a supercell of 180 atoms whose images lie 11.6 Å apart. There, at one mean-value k-point, away from Γ, VASP relaxed ten defect structures with PBEsol, and then, with r²SCAN, the best at each charge that the defect held. A relaxation stops, often at its first step in the second functional, once it is predicted to gain under 4 meV more in the first or 8 meV in the second, and that gain is counted. One that runs out of steps may have up to 50 meV left. The size correction (after Kumagai and Oba) uses a static permittivity of 8.5 to 8.8 by axis. Of three sites it is on the one that is lowest at a charge of +1, by 0.01 and 0.05 eV in PBEsol. Its other charges were started only there, and on another site its levels may differ. Of the eight sites that Zn has, only three were calculated.", "VASP then ran HSE06 on two of the defect's structures and on the perfect cell, with the atoms held. Those are the states that were stable in r²SCAN or might become so, and the hybrid hasn't tested any other charge. The valence-band top is the perfect cell's highest level, moved by r²SCAN's step from its k-point to the true top, and the gap of 2.6 eV is HSE06's by our DFT code.", "As the Fermi level rises through the gap, the defect's charge goes from +1 to 0. (+1/0) is shallow: no deeper state of its electron was found, and a hydrogen-like model with a calculated band mass of 0.25 free-electron masses binds it by roughly 0.046 eV. No negative state was found to be stable in the gap.", "Counting from the valence-band top, the study from r²SCAN's energies, in the same gap, has (+1/0) shallow, about 0.046 eV from the conduction-band bottom by a hydrogen-like model.", "At a charge of +1, it has 4 S at 2.28 Å, where Zn had 4 S at 2.35 Å.", "In HSE06 some of the charge is in a band at a charge of 0, so that state is left out.", "At a charge of −1 the extra electrons spread widely from each of the search's usual starting structures that settled in PBEsol, whose conduction band lies too low. So three distorted starting structures were relaxed again at a k-point where that band lies 0.65 eV higher. None gave a settled structure with those electrons localised in the gap. A DX centre isn't ruled out.", "These further numbers aren't settled. A state at a charge of 0 isn't counted, since some of the charge is in a band. If it is counted, then by HSE06's own states, at +1 and 0, (+1/0) lies 0.62 eV inside the conduction band. The energy of so spread an electron depends on the cell. At its one k-point, the perfect crystal's lowest empty level lies 0.53 eV above the conduction-band bottom, and the electron gains up to 0.04 eV by exchange with itself.", "A shallow level's depth isn't the hybrid's own, since the model takes its mass and permittivity from the study in r²SCAN. HSE06 often makes so wide a gap too narrow, by a few tenths of an eV or, in the widest, by over 2 eV, so levels may lie further from one edge or both than is given, and one just inside the true gap may be missed."], "on_the_method": {"known_error": "Twenty donors' levels were 0.13 eV from measured ones on average, but the eight deeper than 0.1 eV were 0.3 off and the worst 1.2."}}, "run_times": {"this_property": ["Our DFT code, r²SCAN single point (20 atoms, 36 k-points): 11 s on 4 vCPUs (Intel Xeon 6975P-C).", "Our DFT code, HSE06 single point (20 atoms, 36 k-points): 73 s on 16 vCPUs (AMD EPYC).", "Our DFT code, r²SCAN single point with band energies (20 atoms, 64 k-points, bands at 4 k-points): 19 s on 4 vCPUs (AMD EPYC).", "Our DFT code, r²SCAN DFPT Γ-point phonons, permittivity and Born charges with their ground state (20 atoms, 49 k-points, further k-points of its own for the field's response): 2.2 min on 16 vCPUs (AMD EPYC).", "pydefect, finite-size charge corrections, 11 runs: 3 to 8 s each on 4 vCPUs, summing to 39 s.", "Its runs, timed or not, include those on the perfect crystal, and the semilocal search for the defect's structures."]}}